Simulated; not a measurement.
{"fragment": "Si3H8", "formula": "Si3H8", "covered_by": "(EtCp)*, 3 in the cell, or 1.9 a nm²", "abbreviations": {"EtCp": "ethylcyclopentadienyl, C7H9"}, "face": "CoSi(100)", "about": "Part of a network of reactions for the thermal atomic layer deposition of CoSi on itself. The slab was cut from the crystal at rev-vdW-DF2's lattice (a = 4.419 Å), and is 7.5 Å thick, with its lowest 50% of atoms held and Co and Si outermost. In rev-vdW-DF2 it had the lowest surface energy, by only 1 to 3%, of 29 endings of 6 low-index faces that aren't polar, each in its smallest cell, at chemical potentials midway between those of the film's equilibria with its two neighbouring solids. In rev-vdW-DF2's tests of this slab with Cl, CO and an adatom, a finer k-mesh than the energies' moved an energy of adsorption by up to 0.008 eV (0.5%), a wider cell (where the site was the same) by 0.005 eV (0.3%), and more held layers by 0.01 eV (0.7%), where the percentages are of those energies' mean size. The clean slab has no moment in rev-vdW-DF2, but r²SCAN+rVV10 has a magnetic state that is 20 meV an atom lower, which isn't used.", "method": "Plane-wave PAW DFT in our DFT code. rev-vdW-DF2 made the structures and vibrations, from starts that learned potentials proposed, and r²SCAN+rVV10, optB88-vdW and RPBE are single points on those structures. optB88-vdW is close kin to rev-vdW-DF2, so their agreement shows little. RPBE has no dispersion, so it binds large fragments too weakly, to the slab and to each other. A star marks what is adsorbed. Energies are electronic, with no zero-point energy unless they say so. PET-MAD ran with D3 dispersion. The slab is Co64Si64, with its lowest 64 atoms held, in a cell of 1.56 nm² by 27.5 Å, with a dipole correction. Its k-mesh is 2×2 shifted for structures and 2×2 shifted for energies, which are extrapolated from a Gaussian smearing of 0.2 eV. Each energy had a search for lower electronic states. rev-vdW-DF2's also tested for a magnet, and the other methods have spin only where it found one. In a bond or a structure the slab's atoms are marked (s) and the layer's (l), and z is from the slab's highest atom under the layer alone. Atoms count as bonded within 1.22 times the sum of their covalent radii plus 0.1 Å, and hollows of different stacking aren't told apart. Wavenumbers are with the slab held still, so by the reduced mass the stretch of a bond to one of its atoms is too low, by up to about half where that atom is much the lighter. The layer is held still too, so the stretch of a heavy atom's bond to one of its light atoms can be several times too low. The layer's copies are spectators, and whatever the equation names is added to them. Every structure has that same count, which stay whole on the slab but are arranged anew, and its energy is taken against the layer alone, as its own search arranged it, which needn't be the lowest way. What is added can squeeze the spectators into the rest of a small cell, which can cost more than on a wide face at this coverage. Only a metal atom that is added, bare or in a complex, may bond to spectators, and not if one of its ligands is their like. Any other bond to one counts as another species, and so as another step. Whether such a layer would form, or last at a process's temperature, isn't tested here.", "the_layer_alone_in_rev-vdW-DF2": {"copies_by_their_bonds": {"C to 1 Co (×2); C to 1 Si": 3}}, "known_errors": ["Against 9 binding energies of H, O and small molecules on Ru, Rh and Ir, derived from measurements, the mean absolute error was 0.33 eV (29% of the mean size) in rev-vdW-DF2, 0.49 (43%) in r²SCAN+rVV10, 0.33 (29%) in optB88-vdW and 0.29 (25%) in RPBE. In rev-vdW-DF2, all of them were too strong. RPBE's error is mostly that of NH₃ and two alkanes, which it binds too weakly or not at all. In rev-vdW-DF2, 7 differences between them of over 0.2 eV (0.61 on average) were 25% off, and 100% had the right sign. So rev-vdW-DF2 missed our pass mark (0.2 eV and 25%, with differences under 50% off and 85% right in sign). Trends between faces are barely tested. No measured case had a halogen, a precursor or a large ligand, or was on Mo or a compound.", "That check is of clean faces. Among spectators only two values were checked, water's binding among O on Ru and CO's barrier to burning among O on Rh (with 0.44 of a layer, against the measured 0.5), and the mean absolute error was 0.18 eV (20% of the mean size) in rev-vdW-DF2, 0.33 (37%) in r²SCAN+rVV10, 0.18 (21%) in optB88-vdW and 0.27 (30%) in RPBE. These are too few for a pass.", "A lower arrangement may exist. A fragment that is no step's reactant has seldom had such a start.", "Of 161 random states and tops on covered faces, a search twice as long from another seed found one lower by over 0.1 eV for 29 (18%), by 1.12 eV at most, and only a higher one for 25. It found one for 1 of the 2 that had none.", "In 14 random cases with no spin in the narrower cells, VASP's r²SCAN+rVV10 gave the saddles' heights over their two ends within 0.008 eV of this program's on average (1.0% of their mean size), and 0.04 eV at worst."], "search": "The learned potential PET-MAD relaxed 56 starts, and then 32 changes to the lowest. The starts brought the free molecule down onto the layer or into a hole in it, or took its poses from the clean face, so a lower form may lie behind a barrier. Some were set aside, as it broke up (27 starts). Another learned potential relaxed the lowest again. DFT relaxed 5 of the proposed structures. The given state is from one that was taken from the path of a step.", "reaction": "Si3H8(g) → Si3H8*", "its_energy_eV": {"covered": {"rev-vdW-DF2": -2.9, "r²SCAN+rVV10": -3.38, "optB88-vdW": -2.64, "RPBE": -1.25, "range": "2.13 eV, 84% of their mean size (0.74 eV without RPBE)", "signs": "agree"}, "clean": {"rev-vdW-DF2": -3.47, "r²SCAN+rVV10": -4.01, "optB88-vdW": -3.15, "RPBE": -2.1}}, "rise_from_the_clean_face_eV": {"rev-vdW-DF2": 0.56, "r²SCAN+rVV10": 0.62, "optB88-vdW": 0.51, "RPBE": 0.85, "range": "0.34 eV, 54% of their mean size (0.11 eV without RPBE)", "signs": "agree"}, "entrance": "PET-MAD pressed the molecule through the layer onto the slab and lifted it off in several ways, and DFT relaxed only the highest point of the lowest one or two, with the height of its centre held and springs that keep its bonds from stretching far, which can raise it. A point whose layer then moved by over 0.8 Å is passed over, so the easiest way in may be lower. It lay 5.8 Å from the slab, and at -0.17 eV against the free molecule in rev-vdW-DF2. So no clear barrier over the gas was seen, but the potential may hide one further in. The layer moved by up to 0.4 Å in that relaxation, so a point further in may lie higher.", "in_rev-vdW-DF2": {"bonded": "Si to 1 Co; H to 1 Co (×3); Si to 1 Co and 1 Si (×2)", "bonded_on_the_clean_face": "Si to 1 Co; H to 1 Co (×3); Si to 1 Co and 1 Si (×2)", "bonds_to_the_slab_Å": {"Si1–Co(s)": [2.3], "H4–Co(s)": [1.51], "Si5–Co(s)": [2.25], "Si5–Si(s)": [2.5], "H7–Co(s)": [1.52], "Si8–Co(s)": [2.28], "Si8–Si(s)": [2.39], "H11–Co(s)": [1.54]}, "own_bonds_Å": {"Si1–H2": 1.51, "Si1–H3": 1.51, "Si1–H4": 1.86, "Si1–Si5": 2.38, "Si5–H6": 1.51, "Si5–H7": 1.88, "Si5–Si8": 2.65, "Si8–H9": 1.49, "Si8–H10": 1.5, "Si8–H11": 1.76}, "bader_charge_e": -0.11, "bader_charges_e": {"Si1": 1.57, "Si5": 0.85, "Si8": 1.58}, "work_function_eV": {"the_layer_alone": 4.06, "with_it": 4.2}, "wavenumbers_cm-1": "129 147 165 181 237 257 287 320 368 383 403 418 480 515 535 572 630 653 695 698 761 791 893 904 959 1796 1863 1875 2007 2035 2055 2136 2183", "to_the_nearest_spectators_Å": ["H2–H(l) 2.09", "Si1–H(l) 2.74", "Si1–H(l) 3.53"], "structure_Å": "Si1 0.00 0.00 1.96; H2 -1.21 0.52 2.71; H3 0.71 -0.80 3.03; H4 -0.89 -1.51 1.33; Si5 1.49 1.85 1.81; H6 2.02 2.16 3.20; H7 3.21 2.43 1.30; Si8 0.14 4.13 1.90; H9 1.39 4.56 2.58; H10 -0.88 3.79 2.94; H11 -0.39 5.73 1.39; Co(s) -0.43 -1.04 -0.03; Si(s) 0.53 3.02 -0.18; Co(s) 2.72 2.00 -0.07; Co(s) -0.42 5.18 -0.04; H(l) -2.34 2.23 2.33; H(l) 0.45 -2.62 2.63; H(l) -3.15 -1.39 2.76"}, "notes": ["Some of the clean face's values are from a cell of another width."], "doubts": ["Some of these results are doubtful; see the notes after them."], "notes_on_the_results": {"doubts": ["On PET-MAD 27 of 56 starts of Si3H8* broke up, so it may split where it reaches the slab, as most of those starts put it in a ready hole in the layer. Its state is only the lowest that stayed whole.", "In rev-vdW-DF2 2 of 4 starts of Si3H8* on the clean face didn't stay as they were. The lowest of those became SiH3SiH2SiH2* + H*, 0.19 eV above the given state, which may be short-lived.", "On PET-MAD 58 of 112 starts of Si3H8* on the clean face broke up, so it may split as it lands. Its state is only the lowest that stayed whole."]}, "run_times": ["a search for a fragment's layers with the learned potential PET-MAD (288 atoms): 15,707 s on 16 vCPUs (AMD EPYC).", "anneals by molecular dynamics, and relaxations with a learned potential, and not DFT (176 atoms): 137 s on one shared H100.", "relaxations with a learned potential, and not DFT, 2 runs (176 to 187 atoms): 2 to 5 s each on one shared H100.", "rev-vdW-DF2 relaxation of a slab in our DFT code, 9 runs (176 to 187 atoms): 108 to 1,319 s each on 16 vCPUs (AMD EPYC, Intel Xeon).", "rev-vdW-DF2 single point on a slab in our DFT code, with a search for lower electronic states, 6 runs (176 to 187 atoms): 63 to 3,936 s each on 16 vCPUs (AMD EPYC, Intel Xeon).", "a search for a fragment's poses with the learned potential PET-MAD (139 atoms): 1,536 s on 16 vCPUs (AMD EPYC).", "a search for a fragment's poses among spectators with the learned potential PET-MAD (187 atoms): 2,033 s on 16 vCPUs (Intel Xeon).", "r²SCAN+rVV10 single point on a slab in our DFT code, with a search for lower electronic states, 4 runs (176 to 187 atoms): 279 to 539 s each on 16 vCPUs (AMD EPYC, Intel Xeon).", "optB88-vdW single point on a slab in our DFT code, with a search for lower electronic states, 4 runs (176 to 187 atoms): 77 to 114 s each on 16 vCPUs (AMD EPYC, Intel Xeon).", "RPBE single point on a slab in our DFT code, with a search for lower electronic states, 4 runs (176 to 187 atoms): 55 to 184 s each on 16 vCPUs (AMD EPYC, Intel Xeon).", "rev-vdW-DF2 force constants of an adsorbate by finite differences in our DFT code, 2 runs (187 atoms): 920 to 925 s each on 16 vCPUs (AMD EPYC).", "rev-vdW-DF2 relaxation with a molecule's height held in our DFT code, with the learned potential PET-MAD choosing the steps, 2 runs (187 atoms): 356 to 393 s each on 16 vCPUs (Intel Xeon)."]}